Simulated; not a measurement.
{"material": "Pd₃P on GaSb(110)", "family": "metallic compounds on III–V and II–VI semiconductors", "design": {"semiconductor": "GaSb", "face": "(110)", "contact": "Pd3P"}, "name": "Pd₃P on GaSb(110)", "semiconductor": "GaSb", "semiconductor_face": "(110)", "contact": "Pd3P", "contact_structure": "relaxed from COD 1539070", "contact_space_group": "Pnma", "spin": "none, so any magnetic order is left out", "terminating_element": null, "segregated_element": null, "method": "Periodic cells of alternating semiconductor and contact, each with two interfaces and its own orientation of the contact, which takes the strain. The learned potential PET-MAD chose each cell's endings and arrangement. Our DFT code then relaxed all but the semiconductor's middle in r²SCAN (PAW, 480 eV). A barrier joins r²SCAN's Fermi level to the bulk's HSE06 band edges through the electrostatic potential in that middle, with spin–orbit coupling in the valence edge. It and the interface energy are means of the cell's two interfaces. The interface energy is against the bulk semiconductor and the strained contact, whose strain energy is the learned potential's, at the chemical potentials given, which are in the middle of any range that is left free, and against the pure element for any added atoms. That with no reservoir has each cell at the potentials that favour it least, of those that the two crystals allow. A relaxation has settled once its forces are under 0.12 eV/Å and the next step promises under 0.03 eV, or once they are under 0.35 eV/Å and two steps have gained under 0.03 eV.", "check_against_measurements": {"summary": "This method failed its comparison with measurements on such contacts. Against 47 published barriers of cleanly laid contacts on III–V crystals, nearly all pure metals and two on an antimony-covered face, it was 0.30 eV off (root mean square), and 0.19 eV too low on average. The difference between two contacts on one crystal was 0.22 eV off, which is worse than the 0.17 eV of predicting none, though the difference between two semiconductors under one metal did beat that. These compounds, the ordered alloys and interface energies are unchecked. So these values are this method's, and aren't known to be a real contact's.", "properties": {}}, "notes": ["every interface is clean and at 0 K; the search lets the outer 3 to 4 Å of each crystal mix, which for a reactive metal can take up most or all of the contact, as that may be only 11 Å thick", "the search is short and can miss the lowest arrangement, and the barriers have no image lowering or band bending", "the k-mesh is shifted to leave out the zone's centre, so states at a band's very edge aren't sampled; a negative barrier means that the Fermi level lies in the band, and its size is rough", "VASP supplied the band edges' small steps from the k-mesh to the true extrema, and the spin–orbit shift"], "caution": "Some of these results are doubtful; see the notes after them.", "electron_barrier_eV": 0.42, "hole_barrier_eV": 0.12, "hse06_band_gap_eV": 0.54, "interface_energy_J_per_m2": 0.43, "interface_energy_with_no_reservoir_J_per_m2": 0.77, "values_are": "means over the cells", "cells_without_a_result": 0, "barrier_standard_error_eV": 0.1, "barrier_standard_error_is": "from the 0.14 eV by which such a contact's cells usually scatter", "chemical_potentials_against_the_elements_eV": {"Ga": -0.23, "Sb": -0.23, "Pd": -0.35, "P": -1.04}, "cells": [{"contact_face": "(100)", "contact_strains_percent": [1.7, 0.6], "area_angstrom2": 79.8, "formula": "Ga38P15Pd56Sb38", "electron_barrier_eV": 0.37, "hole_barrier_eV": 0.17, "interface_energy_J_per_m2": 0.39, "rough_electron_barriers_at_the_semiconductors_upper_and_lower_faces_from_the_field_in_its_middle_eV": [0.28, 0.45], "k_mesh": [4, 4, 1], "largest_force_eV_per_angstrom": 0.067, "relaxation_settled": true, "thickest_mixed_layer_angstrom": 1.9, "contact_atoms": 71, "contact_atoms_over_3.6_angstrom_from_the_semiconductors": 37, "structure_from_the_learned_potential": {"lattice_angstrom": [[4.336, 6.132, 0.0], [-8.672, 6.132, 0.0], [2.329, -5.205, 39.888]], "species": ["Pd", "Pd", "Pd", "Pd", "P", "P", "Pd", "Pd", "Pd", "Pd", "Pd", "Pd", "Pd", "Pd", "P", "Ga", "Ga", "Pd", "Sb", "Ga", "Pd", "Sb", "Pd", "Pd", "Sb", "Ga", "Sb", "Sb", "Ga", "Ga", "Ga", "Sb", "Sb", "Sb", "Ga", "Ga", "Sb", "Ga", "Ga", "Sb", "Ga", "Sb", "Sb", "Sb", "Sb", "Ga", "Ga", "Ga", "Sb", "Sb", "Sb", "Ga", "Ga", "Ga", "Sb", "Sb", "Sb", "Ga", "Ga", "Ga", "Sb", "Sb", "Sb", "Ga", "Ga", "Ga", "Sb", "Sb", "Sb", "Ga", "Ga", "Ga", "Sb", "Sb", "Sb", "Ga", "Ga", "Ga", "Sb", "Ga", "Ga", "Sb", "Sb", "Ga", "Ga", "Ga", "Ga", "Sb", "Sb", "Sb", "Sb", "Sb", "Sb", "Pd", "Pd", "Pd", "Pd", "Ga", "Pd", "Pd", "Pd", "Ga", "Pd", "P", "P", "Pd", "Pd", "Pd", "Pd", "Pd", "Pd", "Pd", "Pd", "P", "P", "Pd", "Pd", "Pd", "Pd", "P", "P", "Pd", "Pd", "Pd", "Pd", "Pd", "Pd", "Pd", "Pd", "P", "P", "Pd", "Pd", "Pd", "Pd", "P", "P", "Pd", "Pd", "Pd", "Pd", "Pd", "Pd", "Pd", "Pd", "P", "P"], "cartesian_positions_angstrom": [[-3.286, 9.099, -17.875], [0.948, 5.791, -17.805], [-2.366, 3.504, -17.602], [-6.632, 6.801, -17.675], [2.859, 4.724, -16.965], [-1.647, 7.793, -16.835], [-3.904, 6.58, -16.814], [-1.168, 1.013, -16.714], [-5.278, 4.123, -16.671], [0.456, 3.365, -16.392], [-5.38, 8.807, -15.943], [-3.655, 11.204, -15.898], [-1.511, 5.583, -15.962], [0.452, 7.675, -15.707], [-5.802, 6.252, -15.48], [-1.894, 2.987, -15.21], [0.755, 1.352, -14.852], [-2.174, 8.722, -14.665], [0.376, 5.363, -14.254], [-4.669, 4.286, -14.188], [3.005, 6.299, -14.017], [-4.326, 10.023, -13.672], [1.79, 3.262, -13.685], [-2.331, 4.483, -13.355], [-2.263, 7.692, -12.172], [-4.276, 5.9, -12.064], [-2.199, 1.981, -12.111], [-6.429, 7.557, -11.89], [0.032, 6.435, -11.798], [-0.06, 0.122, -11.846], [-2.214, 9.164, -9.871], [-4.355, 4.562, -9.768], [0.067, 4.669, -9.786], [-4.37, 10.742, -9.754], [-6.49, 9.161, -9.758], [-2.109, 3.148, -9.705], [-2.183, 7.672, -7.633], [-4.346, 6.119, -7.603], [0.005, 6.15, -7.59], [2.186, 7.678, -7.589], [-4.334, 12.262, -7.58], [-6.508, 7.663, -7.571], [-4.336, 4.599, -5.42], [-4.336, 10.731, -5.42], [0.0, 4.599, -5.42], [-2.168, 9.198, -5.42], [-6.504, 9.198, -5.42], [-2.168, 3.066, -5.42], [-2.168, 7.665, -3.252], [-6.504, 7.665, -3.252], [-2.168, 1.533, -3.252], [-4.336, 6.132, -3.252], [-4.336, 12.264, -3.252], [0.0, 6.132, -3.252], [-4.336, 4.599, -1.084], [-4.336, 10.731, -1.084], [0.0, 4.599, -1.084], [-2.168, 9.198, -1.084], [-6.504, 9.198, -1.084], [-2.168, 3.066, -1.084], [-2.168, 7.665, 1.084], [-6.504, 7.665, 1.084], [-2.168, 1.533, 1.084], [-4.336, 6.132, 1.084], [4.336, 6.132, 1.084], [0.0, 6.132, 1.084], [-4.336, 4.599, 3.252], [-4.336, 10.731, 3.252], [0.0, 4.599, 3.252], [-2.168, 9.198, 3.252], [-6.504, 9.198, 3.252], [-2.168, 3.066, 3.252], [-2.168, 7.665, 5.42], [-6.504, 7.665, 5.42], [-2.168, 1.533, 5.42], [-4.336, 6.132, 5.42], [4.336, 6.132, 5.42], [0.0, 6.132, 5.42], [-4.378, 4.526, 7.514], [-2.152, 3.12, 7.541], [-6.466, 9.253, 7.555], [0.029, 4.605, 7.587], [-4.3, 10.771, 7.638], [-2.188, 9.102, 7.685], [-4.483, 6.083, 9.603], [-0.025, 0.222, 9.704], [0.038, 6.128, 9.737], [-2.318, 1.766, 9.835], [-6.464, 7.796, 9.788], [-2.233, 7.468, 9.952], [-3.951, 10.27, 11.572], [-4.769, 4.408, 11.688], [1.099, 4.822, 11.906], [-2.54, 3.196, 12.238], [-7.518, 6.562, 12.184], [-6.016, 8.841, 12.172], [-2.117, 8.608, 12.313], [-1.187, 1.13, 12.328], [-1.432, 5.919, 12.334], [-4.197, 6.542, 12.991], [0.072, 2.954, 13.404], [-0.036, 7.818, 13.497], [3.226, 5.18, 13.562], [-6.125, 7.335, 13.993], [-1.652, 4.381, 14.071], [-6.357, 4.816, 14.031], [0.468, 5.582, 14.488], [-4.034, 8.898, 14.366], [-2.155, 1.661, 14.657], [-2.324, 6.479, 15.101], [-3.752, 4.09, 15.062], [0.551, 0.853, 15.287], [2.037, 3.247, 15.392], [-1.926, 8.958, 15.311], [2.546, 5.736, 15.734], [-5.345, 6.838, 16.102], [-1.001, 3.751, 16.223], [-4.307, 10.668, 16.47], [-0.149, 7.776, 16.405], [0.704, 2.395, 17.053], [-3.577, 5.572, 16.907], [-3.084, 8.121, 17.255], [1.183, 5.089, 17.434], [-5.806, 4.251, 17.123], [-1.438, 1.167, 17.431], [-5.841, 8.81, 18.204], [-1.509, 5.853, 18.201], [-7.393, 6.505, 18.219], [-3.131, 3.562, 18.133], [-3.473, 10.078, 18.533], [0.674, 7.171, 18.508], [-4.394, 6.088, 19.02], [0.026, 3.101, 19.136], [3.36, 5.168, 19.353], [-1.049, 8.453, 19.403], [-6.127, 7.352, 19.99], [-1.822, 4.296, 19.912], [-3.881, 8.592, 20.282], [0.58, 5.638, 20.285], [-6.633, 4.817, 20.325], [-2.273, 1.852, 20.207], [2.047, 3.196, 21.211], [-2.206, 6.351, 21.08], [0.408, 0.993, 21.153], [-3.924, 4.181, 21.147], [-1.773, 9.015, 21.567], [2.684, 5.843, 21.434]]}, "structure_relaxed_in_r2scan": {"lattice_angstrom": [[4.336, 6.132, 0.0], [-8.672, 6.132, 0.0], [2.324, -5.209, 39.894]], "species": ["Pd", "Pd", "Pd", "Pd", "P", "P", "Pd", "Pd", "Pd", "Pd", "Pd", "Pd", "Pd", "Pd", "P", "Ga", "Ga", "Pd", "Sb", "Ga", "Pd", "Sb", "Pd", "Pd", "Sb", "Ga", "Sb", "Sb", "Ga", "Ga", "Ga", "Sb", "Sb", "Sb", "Ga", "Ga", "Sb", "Ga", "Ga", "Sb", "Ga", "Sb", "Sb", "Sb", "Sb", "Ga", "Ga", "Ga", "Sb", "Sb", "Sb", "Ga", "Ga", "Ga", "Sb", "Sb", "Sb", "Ga", "Ga", "Ga", "Sb", "Sb", "Sb", "Ga", "Ga", "Ga", "Sb", "Sb", "Sb", "Ga", "Ga", "Ga", "Sb", "Sb", "Sb", "Ga", "Ga", "Ga", "Sb", "Ga", "Ga", "Sb", "Sb", "Ga", "Ga", "Ga", "Ga", "Sb", "Sb", "Sb", "Sb", "Sb", "Sb", "Pd", "Pd", "Pd", "Pd", "Ga", "Pd", "Pd", "Pd", "Ga", "Pd", "P", "P", "Pd", "Pd", "Pd", "Pd", "Pd", "Pd", "Pd", "Pd", "P", "P", "Pd", "Pd", "Pd", "Pd", "P", "P", "Pd", "Pd", "Pd", "Pd", "Pd", "Pd", "Pd", "Pd", "P", "P", "Pd", "Pd", "Pd", "Pd", "P", "P", "Pd", "Pd", "Pd", "Pd", "Pd", "Pd", "Pd", "Pd", "P", "P"], "cartesian_positions_angstrom": [[-3.248, 9.121, -17.864], [0.969, 5.785, -17.799], [-2.313, 3.502, -17.614], [-6.636, 6.8, -17.674], [2.872, 4.744, -16.962], [-1.632, 7.78, -16.871], [-3.905, 6.612, -16.838], [-1.127, 1.004, -16.688], [-5.244, 4.124, -16.638], [0.439, 3.377, -16.36], [-5.389, 8.821, -15.945], [-3.631, 11.176, -15.865], [-1.549, 5.595, -15.892], [0.441, 7.661, -15.717], [-5.782, 6.241, -15.503], [-1.905, 2.967, -15.224], [0.765, 1.34, -14.849], [-2.224, 8.698, -14.692], [0.389, 5.343, -14.279], [-4.679, 4.201, -14.152], [2.977, 6.322, -14.0], [-4.36, 10.028, -13.634], [1.772, 3.255, -13.624], [-2.334, 4.368, -13.317], [-2.267, 7.719, -12.184], [-4.27, 5.886, -12.141], [-2.203, 1.947, -12.052], [-6.43, 7.526, -11.866], [0.01, 6.415, -11.822], [-0.07, 0.12, -11.829], [-2.212, 9.179, -9.882], [-4.35, 4.586, -9.785], [0.066, 4.676, -9.773], [-4.376, 10.744, -9.739], [-6.498, 9.162, -9.755], [-2.103, 3.153, -9.681], [-2.183, 7.682, -7.644], [-4.345, 6.119, -7.609], [0.006, 6.158, -7.582], [2.188, 7.68, -7.573], [-4.338, 12.266, -7.572], [-6.51, 7.663, -7.57], [-4.336, 4.599, -5.42], [-4.336, 10.731, -5.42], [0.0, 4.599, -5.42], [-2.168, 9.198, -5.42], [-6.504, 9.198, -5.42], [-2.168, 3.066, -5.42], [-2.168, 7.665, -3.252], [-6.504, 7.665, -3.252], [-2.168, 1.533, -3.252], [-4.336, 6.132, -3.252], [-4.336, 12.264, -3.252], [0.0, 6.132, -3.252], [-4.336, 4.599, -1.084], [-4.336, 10.731, -1.084], [0.0, 4.599, -1.084], [-2.168, 9.198, -1.084], [-6.504, 9.198, -1.084], [-2.168, 3.066, -1.084], [-2.168, 7.665, 1.084], [-6.504, 7.665, 1.084], [-2.168, 1.533, 1.084], [-4.336, 6.132, 1.084], [4.336, 6.132, 1.084], [0.0, 6.132, 1.084], [-4.336, 4.599, 3.252], [-4.336, 10.731, 3.252], [0.0, 4.599, 3.252], [-2.168, 9.198, 3.252], [-6.504, 9.198, 3.252], [-2.168, 3.066, 3.252], [-2.168, 7.665, 5.42], [-6.504, 7.665, 5.42], [-2.168, 1.533, 5.42], [-4.336, 6.132, 5.42], [4.336, 6.132, 5.42], [0.0, 6.132, 5.42], [-4.367, 4.519, 7.497], [-2.136, 3.12, 7.532], [-6.453, 9.26, 7.546], [0.038, 4.611, 7.575], [-4.279, 10.77, 7.614], [-2.175, 9.084, 7.688], [-4.485, 6.068, 9.589], [-0.008, 0.193, 9.692], [0.063, 6.128, 9.739], [-2.281, 1.754, 9.806], [-6.468, 7.774, 9.743], [-2.24, 7.452, 9.912], [-3.967, 10.262, 11.502], [-4.731, 4.445, 11.704], [1.041, 4.817, 11.923], [-2.501, 3.202, 12.186], [-7.505, 6.531, 12.204], [-6.038, 8.842, 12.143], [-2.087, 8.656, 12.251], [-1.178, 1.115, 12.323], [-1.479, 5.95, 12.355], [-4.208, 6.557, 13.055], [0.067, 2.93, 13.448], [-0.098, 7.833, 13.565], [3.213, 5.153, 13.554], [-6.155, 7.359, 14.008], [-1.672, 4.363, 14.058], [-6.322, 4.811, 14.06], [0.459, 5.569, 14.519], [-4.022, 8.925, 14.342], [-2.17, 1.654, 14.634], [-2.296, 6.464, 15.131], [-3.737, 4.07, 15.118], [0.558, 0.811, 15.312], [2.042, 3.222, 15.423], [-1.946, 8.95, 15.374], [2.55, 5.725, 15.727], [-5.345, 6.85, 16.111], [-1.031, 3.768, 16.238], [-4.345, 10.645, 16.503], [-0.164, 7.8, 16.449], [0.646, 2.398, 17.048], [-3.578, 5.592, 16.91], [-3.121, 8.124, 17.281], [1.142, 5.119, 17.43], [-5.843, 4.282, 17.154], [-1.485, 1.198, 17.408], [-5.886, 8.836, 18.248], [-1.543, 5.873, 18.265], [-7.436, 6.536, 18.242], [-3.168, 3.582, 18.168], [-3.502, 10.094, 18.551], [0.657, 7.173, 18.542], [-4.39, 6.076, 19.028], [0.033, 3.097, 19.154], [3.354, 5.192, 19.359], [-1.054, 8.45, 19.422], [-6.098, 7.323, 19.994], [-1.819, 4.266, 19.924], [-3.843, 8.571, 20.27], [0.632, 5.608, 20.285], [-6.608, 4.808, 20.298], [-2.245, 1.839, 20.216], [2.09, 3.187, 21.222], [-2.167, 6.328, 21.117], [0.452, 0.969, 21.19], [-3.92, 4.179, 21.182], [-1.764, 9.035, 21.584], [2.721, 5.824, 21.465]]}}, {"contact_face": "(011)", "contact_strains_percent": [1.9, -4.8], "area_angstrom2": 53.2, "formula": "Ga27P12Pd41Sb26", "electron_barrier_eV": 0.47, "hole_barrier_eV": 0.07, "interface_energy_J_per_m2": 0.48, "rough_electron_barriers_at_the_semiconductors_upper_and_lower_faces_from_the_field_in_its_middle_eV": [0.31, 0.62], "k_mesh": [4, 4, 1], "largest_force_eV_per_angstrom": 0.085, "relaxation_settled": true, "thickest_mixed_layer_angstrom": 2.1, "contact_atoms": 53, "contact_atoms_over_3.6_angstrom_from_the_semiconductors": 32, "structure_from_the_learned_potential": {"lattice_angstrom": [[0.0, 6.132, 0.0], [-8.672, 0.0, 0.0], [2.957, 1.853, 42.338]], "species": ["Pd", "Pd", "Pd", "Pd", "P", "P", "Pd", "Pd", "Pd", "Pd", "Pd", "Ga", "Sb", "Sb", "Ga", "Ga", "Pd", "Sb", "Sb", "Ga", "Sb", "Ga", "Sb", "Ga", "Sb", "Sb", "Ga", "Ga", "Sb", "Sb", "Ga", "Ga", "Sb", "Sb", "Ga", "Ga", "Sb", "Sb", "Ga", "Ga", "Sb", "Sb", "Ga", "Ga", "Sb", "Sb", "Ga", "Ga", "Sb", "Sb", "Ga", "Ga", "Ga", "Ga", "Sb", "Sb", "Ga", "Sb", "Sb", "Ga", "Pd", "Ga", "Sb", "Sb", "Ga", "Ga", "Pd", "Pd", "Pd", "Pd", "Pd", "Pd", "P", "P", "Pd", "Pd", "Pd", "Pd", "P", "P", "Pd", "Pd", "Pd", "Pd", "Pd", "Pd", "Pd", "Pd", "P", "P", "Pd", "Pd", "Pd", "Pd", "P", "P", "Pd", "Pd", "Pd", "Pd", "Pd", "Pd", "Pd", "Pd", "P", "P"], "cartesian_positions_angstrom": [[-7.539, 4.232, -15.786], [-3.208, 3.413, -15.664], [-1.564, 1.279, -14.766], [-5.987, 0.111, -14.658], [-4.016, 1.511, -14.57], [-8.356, 6.021, -14.54], [-5.566, 3.216, -14.068], [-0.957, 4.169, -14.012], [-3.459, 5.6, -13.573], [-3.176, 2.697, -12.723], [-7.974, 5.821, -12.218], [-5.528, 4.95, -12.207], [-0.609, 2.136, -12.194], [-6.111, 1.774, -11.849], [-1.892, 4.919, -11.759], [-3.45, 0.85, -11.037], [-2.161, 2.944, -10.106], [-8.629, 4.705, -9.773], [-4.238, 4.591, -9.648], [-6.515, 3.148, -9.575], [-2.161, 1.689, -7.736], [-0.093, 0.059, -7.561], [-6.507, 1.485, -7.537], [-4.251, 0.076, -7.518], [-4.336, 4.599, -5.42], [0.0, 4.599, -5.42], [-2.168, 3.066, -5.42], [-6.504, 3.066, -5.42], [-2.168, 1.533, -3.252], [-6.504, 1.533, -3.252], [0.0, 0.0, -3.252], [-4.336, 0.0, -3.252], [0.0, 4.599, -1.084], [-4.336, 4.599, -1.084], [-6.504, 3.066, -1.084], [-2.168, 3.066, -1.084], [-6.504, 1.533, 1.084], [-2.168, 1.533, 1.084], [-4.336, 0.0, 1.084], [0.0, 0.0, 1.084], [-4.336, 4.599, 3.252], [0.0, 4.599, 3.252], [-2.168, 3.066, 3.252], [-6.504, 3.066, 3.252], [-2.168, 1.533, 5.42], [-6.504, 1.533, 5.42], [0.0, 0.0, 5.42], [-4.336, 0.0, 5.42], [-0.001, 4.583, 7.581], [-4.347, 4.595, 7.584], [-6.504, 3.056, 7.603], [-2.181, 3.057, 7.606], [-8.639, 0.057, 9.682], [-4.35, 6.125, 9.746], [-2.18, 1.499, 9.774], [-6.485, 1.565, 9.816], [-2.227, 3.094, 11.879], [-0.132, 4.712, 11.911], [-4.378, 4.625, 11.915], [-6.533, 3.086, 12.01], [-8.031, 3.295, 14.012], [-3.345, 5.343, 14.283], [-6.156, 1.399, 14.458], [-2.324, 2.087, 14.534], [-0.853, 5.36, 14.552], [-6.394, 4.82, 15.119], [-4.365, 3.542, 15.704], [-0.062, 1.322, 15.718], [-4.07, 0.665, 16.216], [-8.391, 4.431, 16.597], [-6.428, 2.168, 17.109], [-2.03, 2.998, 17.132], [-3.428, 4.858, 17.476], [-7.782, 0.329, 17.606], [-5.833, 5.11, 17.771], [-1.576, 0.102, 17.815], [-4.272, 3.003, 18.734], [-8.614, 2.172, 18.783], [-6.604, 3.352, 19.266], [-2.322, 1.801, 19.287], [-3.73, 6.094, 19.535], [-8.03, 5.155, 19.544], [-1.856, 3.984, 19.956], [-6.199, 1.175, 19.982], [-1.107, 0.841, 21.025], [-5.438, 4.272, 21.043], [-7.929, 3.041, 21.452], [-3.601, 2.1, 21.429], [-0.681, 4.826, 21.802], [-5.007, 0.296, 21.793], [-3.047, 5.172, 22.291], [-7.391, 6.078, 22.283], [-1.464, 3.01, 23.09], [-5.806, 2.098, 23.096], [-3.836, 3.356, 23.582], [-8.178, 1.753, 23.575], [-0.907, 6.079, 23.954], [-5.269, 5.137, 23.923], [-7.768, 3.898, 24.394], [-3.392, 1.2, 24.311], [-7.01, 0.892, 25.423], [-2.641, 4.208, 25.42], [-5.11, 3.024, 25.833], [-0.832, 2.073, 25.83], [-6.521, 4.848, 26.097], [-2.252, 0.258, 26.115]]}, "structure_relaxed_in_r2scan": {"lattice_angstrom": [[0.0, 6.132, 0.0], [-8.672, 0.0, 0.0], [3.021, 1.829, 42.327]], "species": ["Pd", "Pd", "Pd", "Pd", "P", "P", "Pd", "Pd", "Pd", "Pd", "Pd", "Ga", "Sb", "Sb", "Ga", "Ga", "Pd", "Sb", "Sb", "Ga", "Sb", "Ga", "Sb", "Ga", "Sb", "Sb", "Ga", "Ga", "Sb", "Sb", "Ga", "Ga", "Sb", "Sb", "Ga", "Ga", "Sb", "Sb", "Ga", "Ga", "Sb", "Sb", "Ga", "Ga", "Sb", "Sb", "Ga", "Ga", "Sb", "Sb", "Ga", "Ga", "Ga", "Ga", "Sb", "Sb", "Ga", "Sb", "Sb", "Ga", "Pd", "Ga", "Sb", "Sb", "Ga", "Ga", "Pd", "Pd", "Pd", "Pd", "Pd", "Pd", "P", "P", "Pd", "Pd", "Pd", "Pd", "P", "P", "Pd", "Pd", "Pd", "Pd", "Pd", "Pd", "Pd", "Pd", "P", "P", "Pd", "Pd", "Pd", "Pd", "P", "P", "Pd", "Pd", "Pd", "Pd", "Pd", "Pd", "Pd", "Pd", "P", "P"], "cartesian_positions_angstrom": [[-7.567, 4.238, -15.761], [-3.241, 3.45, -15.701], [-1.582, 1.335, -14.773], [-6.026, 0.11, -14.542], [-4.005, 1.552, -14.57], [-8.409, 6.041, -14.543], [-5.575, 3.208, -14.038], [-0.973, 4.156, -14.007], [-3.421, 5.621, -13.614], [-3.188, 2.757, -12.709], [-7.931, 5.809, -12.222], [-5.45, 4.959, -12.189], [-0.602, 2.132, -12.195], [-6.028, 1.733, -11.833], [-1.908, 4.929, -11.733], [-3.407, 0.864, -11.069], [-2.134, 2.928, -10.083], [-8.619, 4.706, -9.8], [-4.218, 4.577, -9.65], [-6.504, 3.15, -9.576], [-2.156, 1.677, -7.723], [-0.098, 0.04, -7.571], [-6.516, 1.485, -7.545], [-4.261, 0.083, -7.513], [-4.336, 4.599, -5.42], [0.0, 4.599, -5.42], [-2.168, 3.066, -5.42], [-6.504, 3.066, -5.42], [-2.168, 1.533, -3.252], [-6.504, 1.533, -3.252], [0.0, 0.0, -3.252], [-4.336, 0.0, -3.252], [0.0, 4.599, -1.084], [-4.336, 4.599, -1.084], [-6.504, 3.066, -1.084], [-2.168, 3.066, -1.084], [-6.504, 1.533, 1.084], [-2.168, 1.533, 1.084], [-4.336, 0.0, 1.084], [0.0, 0.0, 1.084], [-4.336, 4.599, 3.252], [0.0, 4.599, 3.252], [-2.168, 3.066, 3.252], [-6.504, 3.066, 3.252], [-2.168, 1.533, 5.42], [-6.504, 1.533, 5.42], [0.0, 0.0, 5.42], [-4.336, 0.0, 5.42], [-0.004, 4.584, 7.588], [-4.348, 4.595, 7.583], [-6.507, 3.057, 7.601], [-2.182, 3.053, 7.61], [-8.63, 0.053, 9.694], [-4.36, 6.116, 9.745], [-2.187, 1.488, 9.773], [-6.484, 1.575, 9.823], [-2.245, 3.065, 11.886], [-0.167, 4.701, 11.925], [-4.391, 4.639, 11.924], [-6.548, 3.094, 12.025], [-8.063, 3.258, 14.011], [-3.348, 5.438, 14.265], [-6.168, 1.388, 14.467], [-2.324, 2.036, 14.478], [-0.926, 5.28, 14.596], [-6.409, 4.836, 15.08], [-4.36, 3.556, 15.663], [-0.066, 1.284, 15.718], [-4.084, 0.699, 16.275], [-8.374, 4.43, 16.596], [-6.438, 2.207, 17.074], [-2.036, 2.982, 17.112], [-3.436, 4.856, 17.439], [-7.777, 0.34, 17.6], [-5.822, 5.116, 17.792], [-1.573, 0.106, 17.797], [-4.264, 2.995, 18.717], [-8.61, 2.196, 18.783], [-6.586, 3.374, 19.247], [-2.291, 1.802, 19.265], [-3.751, 6.138, 19.491], [-8.073, 5.13, 19.514], [-1.897, 3.974, 19.978], [-6.228, 1.194, 19.978], [-1.1, 0.834, 21.009], [-5.417, 4.275, 21.008], [-7.9, 3.04, 21.479], [-3.565, 2.088, 21.464], [-0.695, 4.807, 21.798], [-5.019, 0.305, 21.762], [-3.066, 5.174, 22.271], [-7.38, 6.056, 22.254], [-1.449, 3.005, 23.108], [-5.78, 2.085, 23.117], [-3.824, 3.377, 23.604], [-8.137, 1.718, 23.581], [-0.909, 6.08, 23.903], [-5.285, 5.15, 23.915], [-7.771, 3.856, 24.392], [-3.377, 1.228, 24.34], [-6.967, 0.948, 25.477], [-2.588, 4.238, 25.398], [-5.049, 3.079, 25.87], [-0.839, 2.061, 25.847], [-6.533, 4.873, 26.052], [-2.247, 0.272, 26.137]]}}], "notes_on_the_results": {"notes": ["at hole barriers under −0.07 eV the Fermi level is inside r²SCAN's own valence band, whose holes may hold the barrier up", "in all of its cells the two crystals have mixed, so the interface isn't abrupt: the barrier there is that of the mixed layer found, and not of the contact's own crystal and face, and the interface energy includes the heat of that reaction, as far as this thin cell and short search let it go", "the search could add or remove atoms at the chemical potentials given, as if from a reservoir, and the interface energy includes what that gained; had the two crystals been their only source, with pure elements left over, the same cells would give 0.77 J/m², or less if those elements reacted in turn", "the calculated gap is 0.2 to 0.4 eV narrower than the measured one"]}, "run_times": ["structure search with the learned potential PET-MAD, 2 runs (106 to 147 atoms): 432 to 983 s each on 16 vCPUs (AMD EPYC, Intel Xeon).", "r²SCAN relaxation in our DFT code, 2 runs (106 to 147 atoms): 115 to 361 s each on 16 vCPUs (AMD EPYC, Intel Xeon).", "r²SCAN single point in our DFT code (147 atoms): 675 s on 60 vCPUs (AMD EPYC).", "r²SCAN single point in our DFT code (106 atoms): 212 s on 16 vCPUs (Intel Xeon)."]}